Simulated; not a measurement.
{"formula": "ThNF", "space_group": "R-3m", "property": "point defect", "of": {"defect": "interstitial H"}, "method": {"name": "HSE06 supercell at one k-point, with the atoms held where r²SCAN left them after a search in PBEsol, and corrected for its size", "program": "VASP 6.6.1, with our DFT code for the band gap and the permittivities, and pydefect 0.10.1 for the correction", "known_error": "Hydrogen's levels were 0.09 eV from measured ones on average in eight semiconductors, though in wide gaps it came out deep where a shallow state is also seen."}, "notes": ["Charges from +1 to −1 were calculated, in a supercell of 66 atoms whose images lie 10.6 Å apart. There, at one mean-value k-point, away from Γ, VASP relaxed 13 defect structures with PBEsol, and then, with r²SCAN, the best at each charge that the defect held. A relaxation stops, often at its first step in the second functional, once it is predicted to gain under 4 meV more in the first or 8 meV in the second, and that gain is counted. One that runs out of steps may have up to 50 meV left. The size correction (after Kumagai and Oba) uses a static permittivity of 16 to 20 by axis.", "Only its likeliest places were calculated, so a lower one may have been missed. Only the nearest neighbours are listed, so longer bonds may be left out.", "The remaining notes are on the crystal's structure and ground state.", "The gap in r²SCAN is typically 20 to 30% too narrow, by our tests."], "caution": "Some of these results are doubtful; see the notes after them.", "values": {"host_band_gap_eV": 3.29, "stable_charges": null, "transition_levels": [{"charges": "+1/-1", "above_valence_band_eV": null, "below_conduction_band_eV": null}]}, "structure": {"cell": {"a": 4.008, "c": 20.323}, "sites": [["Th", "6c", 0, 0, 0.2387], ["N", "6c", 0, 0, 0.1223], ["F", "6c", 0, 0, 0.3681]], "relaxed_in": "r²SCAN", "starting_structure": "a calculated one from the Materials Project"}, "ground_state": {"method": "r²SCAN", "program": "our DFT code", "energy_above_hull_meV_per_atom": 0, "magnetic_order": "none"}, "notes_on_the_results": {"notes": ["VASP then ran HSE06 on two of the defect's structures and on the perfect cell, with the atoms held. Those are the states that were stable in r²SCAN or might become so, and the hybrid hasn't tested any other charge. The valence-band top is the perfect cell's highest level, moved by r²SCAN's step from its k-point to the true top, and the gap of 3.3 eV is HSE06's by our DFT code. These values leave out spin–orbit coupling, which narrows the ground state's gap by 0.02 eV.", "As the Fermi level rises through the gap, the defect's charge seems to go from +1 to −1. (+1/−1) isn't settled: at a charge of 0, the search for a trapped electron found only one that has at most a quarter of its orbital on any one atom, and whose depth this method can't give. Whatever that state's energy, the charges +1 and −1 cross 1.74 eV above the valence-band top and 1.55 eV below the conduction-band bottom, so the donor level is at least that deep. The charge of −1 may not be stable at all, since the state at a charge of 0 may lie lower.", "Counting from the valence-band top, the study from r²SCAN's energies, in the same gap, has (+1/−1) unsettled at 1.67 eV.", "At a charge of +1, it has 1 N at 1.03 Å. At a charge of −1, it has 6 N at 2.56 Å, 6 Th at 2.68 Å and 2 F at 2.71 Å.", "Much of the conduction-band bottom lies on Th, whose 5f levels r²SCAN misplaces, so the defect's levels are less sure than usual.", "HSE06 often makes so wide a gap too narrow, by a few tenths of an eV or, in the widest, by over 2 eV, so levels may lie further from one edge or both than is given, and one just inside the true gap may be missed."]}, "run_times": {"this_property": ["Our DFT code, r²SCAN single point (6 atoms, 108 k-points): 3 s on 4 vCPUs (AMD EPYC).", "Our DFT code, HSE06 single point with band energies (6 atoms, 108 k-points, bands at 1 k-point): 15 s on 16 vCPUs (Intel Xeon).", "Our DFT code, r²SCAN single point with band energies (6 atoms, 196 k-points, bands at 4 k-points): 8 s on 4 vCPUs (Intel Xeon).", "Our DFT code, r²SCAN DFPT Γ-point phonons, permittivity and Born charges with their ground state (6 atoms, 196 k-points, further k-points of its own for the field's response): 20 s on 16 vCPUs (Intel Xeon).", "pydefect, finite-size charge corrections, 18 runs: 2 to 3 s each on 4 vCPUs, summing to 39 s.", "Its runs, timed or not, include those on the perfect crystal, and the semilocal search for the defect's structures."]}}